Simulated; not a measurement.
{"formula": "Pb2Ti3O8", "space_group": "C2/m", "property": "point defect", "of": {"defect": "Ti on Pb's site"}, "method": {"name": "r²SCAN+rVV10 supercell at one k-point, searched from several starting structures in PBEsol, corrected for its size, and set against HSE06's band edges", "program": "VASP 6.6.1, with our DFT code for the band edges and the permittivity, and pydefect 0.10.1 for the correction", "known_error": "This sort of defect wasn't checked systematically, but donors' levels deeper than 0.1 eV were 0.4 eV from measured ones on average, and anion vacancies' 0.6 eV; formation energies were 0.5 eV off for Schottky and Frenkel pairs, nearly all in halides, and a like calculation of neutral oxygen vacancies was 0.8 eV off."}, "notes": ["Charges from +2 to 0 were calculated, in a supercell of 65 atoms whose images lie 9.7 Å apart. There, at one mean-value k-point, away from Γ, VASP relaxed eleven defect structures with PBEsol, and then, with r²SCAN+rVV10, the best at each charge that the defect held. A relaxation stops, often at its first step in the second functional, once it is predicted to gain under 4 meV more in the first or 8 meV in the second, and that gain is counted. One that runs out of steps may have up to 50 meV left. The size correction (after Kumagai and Oba) uses a static permittivity of 27 to 83 by axis.", "Where Ti has a partly filled d or f shell, its levels are less sure, since r²SCAN misplaces such a shell.", "O₂ is taken as no richer than at 1000 K and 1 bar, and all else is at 0 K.", "Each charge's spin was chosen at a k-point that splits degenerate levels, and in PBEsol unless another came close there, so a higher one may be the true one. Only the nearest neighbours are listed, so longer bonds may be left out. In such a compound of Pb and Ti, HSE06's gap may be too wide as well as too narrow, and the levels' depths err with it. The edges' error also passes into the formation energies of charged states, and of those with a shallow or localised carrier.", "The remaining notes are on the crystal's structure and ground state.", "The gap in r²SCAN+rVV10 is typically 20 to 30% too narrow, by our tests."], "caution": "Some of these results are doubtful; see the notes after them.", "structure": {"cell": {"a": 12.214, "b": 5.999, "c": 5.133, "beta": 109.71}, "sites": [["Pb", "4i", 0.2933, 0, 0.8368], ["Ti", "2a", 0, 0, 0], ["Ti", "4h", 0, 0.2591, 0.5], ["O", "4i", 0.0874, 0, 0.3974], ["O", "4i", 0.4022, 0, 0.5365], ["O", "8j", 0.0905, 0.2273, 0.8908]], "relaxed_in": "r²SCAN+rVV10", "starting_structure": "a calculated one, made by putting other elements into a structure from the Materials Project or the Crystallography Open Database and relaxing it with the learned potential PET-OMat"}, "values": {"host_band_gap_eV": 2.81, "stable_charges": null, "transition_levels": [{"charges": "+2/+1", "above_valence_band_eV": null, "below_conduction_band_eV": null}, {"charges": "+1/0", "above_valence_band_eV": null, "below_conduction_band_eV": null}], "formation_energy_with_fermi_level_at_valence_band_top_eV": {"+2": null, "+1": null, "0": null}, "formation_energy_with_fermi_level_in_mid_gap_eV": null, "growth_for_these_energies": {"favours_the_defect": "most", "chemical_potentials_from_elements_at_0_K_eV": {"Ti": -4.47, "Pb": 0.0}, "in_equilibrium_with": ["the phases into which the crystal would decompose, in its place", "elemental Pb", "solid PbTiO₃ from the Materials Project", "solid PbTi₃O₇ from the Materials Project"]}, "opposite_growth": {"chemical_potentials_from_elements_at_0_K_eV": {"Ti": -7.96, "Pb": -1.75}, "in_equilibrium_with": ["the phases into which the crystal would decompose, in its place", "O₂ gas at 1000 K and 1 bar", "solid PbTiO₃ from the Materials Project", "solid PbTi₃O₇ from the Materials Project"], "adds_to_formation_energy_eV": 1.75}, "unpaired_electrons": {"+2": 0, "+1": 1}}, "ground_state": {"method": "r²SCAN+rVV10", "program": "our DFT code", "energy_above_hull_meV_per_atom": 39, "magnetic_order": "none"}, "notes_on_the_results": {"notes": ["Aligned by the mean electrostatic potential, HSE06's valence-band top lies 0.37 eV below r²SCAN+rVV10's, and its conduction-band bottom 0.57 eV above r²SCAN+rVV10's, whose gap is 1.87 eV with the supercell's settings. These values leave out spin–orbit coupling, which narrows the ground state's gap by 0.06 eV. Unless it is said below, a deep level stays put while those edges move, so its depth changes by that edge's shift.", "The level (+1/0) isn't given: a further electron may well be held like the one before it, but this method can't show how deeply. It isn't known whether the defect can turn negative.", "At a charge of +2, it has 5 O at 1.82 to 2.95 Å, where Pb had 4 O at 2.30 to 2.75 Å, and lies 0.4 Å off the site, and one O atom has moved 1.1 Å towards the defect's site. At a charge of +1 the defect has the localised electron. It is shared by two Ti, which close from 2.93 to 2.75 Å and hold 46% and 35% of its orbital.", "These energies put the crystal 39 meV per atom above its competing phases of other formulas, so it is taken as level with them, which narrows the chemical potentials' range or fixes them.", "The following capture's numbers are only for information, and aren't settled, since the energy of one of its two charges isn't. At a charge of +1 the defect can capture a hole from the valence-band top, which frees 2.26 eV. The atoms then move, by 2.1 amu^½ Å in mass-weighted distance, and give 0.82 eV to phonons, so the emission peaks at 1.44 eV. Of that relaxation, 0.32 eV is the correction for the cell's size, mostly for the ions' polarisation beyond it. The motion and its forces are only those within the cell. By the forces that set off that motion, the phonons' mean energy is 65 meV, and so the Huang–Rhys factor is 13. That makes the band 0.55 eV wide at half its height in the cold, and 0.59 eV at 300 K. The two states' parabolas cross 0.63 eV up, which is the classical barrier to capture without light. Any error in HSE06's gap passes into these energies.", "A separate search, for the crystal's doping limits, found this defect lower, with a formation energy at the valence-band top of −2.58 eV at a charge of +2. So which charges are stable isn't settled, nor is any level or energy that this undercuts. By this method an electron also traps itself in the perfect crystal, by 0.34 eV, so no more than the rest of its depth binds it to the defect.", "These numbers aren't settled, and are only for information. The charges that came out stable are +2, +1 and 0. With the Fermi level at the valence-band top, the formation energy came out at −1.61 eV at a charge of +2, 0.65 eV at +1 and 3.46 eV or less at 0. A bound isn't a run's energy, but that of the next charge with a weakly bound carrier added. Counted from the valence-band top, the runs put the level (+2/+1) at 2.26 eV. In mid-gap the formation energy came out at 1.21 eV."]}, "run_times": {"this_property": ["Our DFT code, r²SCAN single point, 2 runs (13 atoms): 8 s (60 k-points) and 14 s (240 k-points) on 4 vCPUs (Intel Xeon 6975P-C).", "Our DFT code, r²SCAN single point with band energies, 3 runs (13 atoms): from 10 s (60 k-points, bands at 10 k-points) to 32 s (60 k-points, bands at 116 k-points) on 4 vCPUs, summing to 56 s.", "Our DFT code, HSE06 single point (13 atoms, 60 k-points): 39 s on 16 vCPUs (AMD EPYC).", "Our DFT code, r²SCAN DFPT Γ-point phonons, permittivity and Born charges with their ground state (13 atoms, 84 k-points, further k-points of its own for the field's response): 1.9 min on 4 vCPUs (Intel Xeon Platinum 8488C).", "pydefect, finite-size charge corrections, 19 runs: 2 to 6 s each on 4 vCPUs (AMD EPYC), summing to 61 s.", "Its runs, timed or not, include those on the perfect crystal, and any on an element, but not those behind its hull of competing phases."]}}